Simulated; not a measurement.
{"formula": "Sr4SbAs2", "space_group": "I-42d", "property": "relaxed structure and formation energy", "method": {"name": "r²SCAN+rVV10", "program": "dft"}, "notes": ["A learned potential took the relaxation's first steps, and DFT finished it. No distortion of lower symmetry was looked for, except any that an order of spins or orbitals brings, so the crystal may be unstable against one.", "The hull is built from a list of measured and predicted phases of these elements, in the same method. Most of those were relaxed by a learned potential and then loosely by DFT, which in a few left the potential's cell as it was.", "The states at the Fermi level are averaged over about 0.1 eV.", "The formation energy is relative to fcc Sr (ferromagnetic in r²SCAN+rVV10, unlike the real metal; the moments lower that metal by about 8 meV per Sr atom), rhombohedral Sb and grey As.", "Our list of phases has no other structure of this formula, so none was compared."], "values": {"formation_energy_eV_per_atom": -1.275, "energy_above_hull_meV_per_atom": 56, "cohesive_energy_eV_per_atom": 3.66, "band_gap_eV": 0.0, "states_at_fermi_level_per_eV_per_atom": 0.84, "unenhanced_sommerfeld_coefficient_mJ_per_K2_per_mol_of_atoms": 1.98, "density_g_per_cm3": 4.67, "volume_Å3_per_atom": 31.59, "magnetic_order": "none", "formation_energy_with_spin_orbit_eV_per_atom": -1.28, "band_gap_with_spin_orbit_eV": 0.0, "states_at_fermi_level_with_spin_orbit_per_eV_per_atom": 0.77, "dimensions_of_bonding": 3, "is_polar": false, "nearest_neighbours_Å": {"Sr–As": 3.12, "Sr–Sb": 3.27}, "neighbours": {"Sr": "4 As at 3.12 to 3.48 Å and 2 Sb at 3.27 and 3.48 Å", "Sb": "8 Sr (4 at 3.27 and 4 at 3.48 Å)", "As": "8 Sr at 3.12 to 3.48 Å"}, "shortest_distances_of_other_pairs_Å": {"Sr–Sr": 3.63}, "lowest_mixture_of_other_formulas": [{"formula": "Sr4As3", "space_group": "Pbam", "share_of_atoms": 0.667, "formation_energy_eV_per_atom": -1.366, "structure_is_from": "the Materials Project"}, {"formula": "Sr4Sb3", "space_group": "Pbam", "share_of_atoms": 0.333, "formation_energy_eV_per_atom": -1.261, "structure_is_from": "OQMD"}], "energy_above_that_mixture_meV_per_atom": 56}, "structure": {"cell": {"a": 9.634, "c": 9.531}, "sites": [["Sr", "16e", 0.0726, 0.1742, 0.311], ["Sb", "4a", 0, 0, 0], ["As", "8d", 0.374, 0.25, 0.125]], "relaxed_in": "r²SCAN+rVV10", "before_relaxation": {"source": "a calculated one from the Alexandria database", "space_group": "I-42d", "cell": {"a": 9.731, "c": 9.601}, "sites": [["Sr", "16e", 0.071, 0.1754, 0.3119], ["Sb", "4a", 0, 0, 0], ["As", "8d", 0.3736, 0.25, 0.125]]}}, "notes_on_the_results": {"notes": ["The values with spin–orbit coupling rest on a further run, with no atom moved. All the others leave it out. The coupling's change in the states at the Fermi level is only rough, above all near a band's edge, since its tetrahedra aren't corrected for the bands' curvature.", "Through its 4 As, Sr shares a face with 1 Sr, edges with 5 Sr, and corners with 15 Sr (Sr–As–Sr 67 to 163°). That count leaves out Sb.", "No lower state came from starting with parallel or opposed spins."], "on_the_method": {"known_error": "On compounds with a large volume per atom in our tests, it missed measured formation enthalpies by 0.06 eV per atom and volumes by 1.7% on average. Its competing phases and elements may have used any of our builds. Put on one zero, their energies agreed within 0.13 meV per atom in nine of ten, but about one magnetic run in fifty ended in another state."}}, "run_times": {"relaxation_and_ground_state": ["The learned potential PET-MAD, first guess at the structure, which DFT may not use (14 atoms): 19 s on 4 vCPUs (Intel Xeon).", "r²SCAN+rVV10 single point, 3 runs (14 atoms): from 18 s (72 k-points, light settings) to 22 s (128 k-points, light settings) on 4 vCPUs (AMD EPYC), summing to 62 s.", "r²SCAN+rVV10 single point, 5 runs: from 9 s (14 atoms, 72 k-points, spin-polarised, light settings) to 42 s (28 atoms, 64 k-points, spin-polarised, light settings) on 16 vCPUs, summing to 89 s.", "r²SCAN+rVV10 relaxation (14 atoms, 5×5×5 k-mesh, 4 steps): 16 s on 16 vCPUs (Intel Xeon).", "r²SCAN+rVV10 single point with band energies (14 atoms, 5×5×5 k-mesh, bands at 59 k-points): 19 s on 16 vCPUs (Intel Xeon).", "r²SCAN+rVV10 single point with density of states (14 atoms, 45 k-points, 360-point k-mesh for the density of states): 20 s on 16 vCPUs (Intel Xeon).", "r²SCAN+rVV10+SOC single point with density of states (14 atoms, 45 k-points, 360-point k-mesh for the density of states): 45 s on 16 vCPUs (AMD EPYC).", "Together these used 56 vCPU-minutes."]}}